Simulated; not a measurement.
{"formula": "Ag3(SO4)F", "space_group": "P-43m", "property": "lattice thermal conductivity", "of": {"temperature_K": 600}, "method": {"name": "the phonons' Boltzmann equation with three-phonon, four-phonon and isotope scattering, and wave-like tunnelling between branches, on forces from r²SCAN", "program": "The DFT code, phono3py 4.13 and FourPhonon 1.3, with our own scripts for the force constants", "known_error": "In our tests near 300 K, some in PBEsol, crystals that were too anharmonic for this method or had imaginary modes came out at 0.3 to 4 times the measured value."}, "notes": ["The crystal is taken as perfectly ordered, and any mixing of its elements on one kind of site, as in a solid solution, would usually lower the conductivity, and greatly if their masses differ widely.", "Wavevectors q are in the reciprocal axes of the conventional cell.", "The remaining notes are on the crystal's structure and ground state.", "r²SCAN puts Cu's and Ag's filled d levels too high, so such a compound's gap is typically 0.8 to 1.5 eV too narrow, and can close."], "caution": "Some of these results are doubtful; see the notes after them.", "structure": {"cell": {"a": 4.995}, "sites": [["Ag", "3c", 0, 0.5, 0.5], ["S", "1a", 0, 0, 0], ["O", "4e", 0.1717, 0.1717, 0.1717], ["F", "1b", 0.5, 0.5, 0.5]], "relaxed_in": "r²SCAN", "starting_structure": "a calculated one, made by putting other elements into a structure from the Materials Project or the Crystallography Open Database and relaxing it with the learned potential PET-OMat"}, "values": {"conductivity_W_per_m_K": null}, "ground_state": {"method": "r²SCAN", "program": "dft", "energy_above_hull_meV_per_atom": 7, "magnetic_order": "none"}, "notes_on_the_results": {"notes": ["The conductivity isn't settled, since at 600 K the calculated widths of its phonons are on average 66.8% of their frequencies, counting none as over 100%, and we trust this perturbation theory only up to 8%. Without four-phonon scattering, whose calculated rates are unsure once they are so high, the mean width would be 34.4%. The fitted force constants give no imaginary phonon.", "The solution itself came to 1.05 W/(m K), as a mean over directions. That and the figures below may be far off, and count as no values. In our tests, crystals that were too anharmonic mostly came out at 0.4 to 0.9 times their measured conductivities, but CuI at 4 times. The force constants were fitted to the forces in 72 randomly displaced supercells, with Born charges found by perturbation theory with r²SCAN.", "The heat capacity is 2.73 MJ/(m³ K). In displacements as large as classical thermal motion's, the cubic forces are 22% of the harmonic ones. The strongest bonds set that figure, which says little of a loosely held atom. Over all the modes, most of which carry little heat, the phonons' widths are on average 66.8% of their frequencies, and would be 34.4% without four-phonon scattering. Four-phonon collisions make 59% of the scattering of those that carry the heat.", "Half of the heat is carried by phonons below 55 cm⁻¹, and nine tenths below 224, in a spectrum that reaches 1115 and whose widest gap runs from 596 to 960. Half is carried by free paths of over 0.17 nm, in modes that hold 8.9% of the heat capacity. Half is carried by phonons that are faster than 1.4 km/s, and half by those that live longer than 0.13 ps. These medians follow whichever modes still carry the heat, so more scattering can raise them.", "By frequency, in steps of 50 cm⁻¹ from zero, the shares of the heat are 45, 28, 11, 5, 3, 0, 0, 0 and 4%, with 5% above 450. By branch, counted from the lowest at each wavevector, the first 6 carry 10, 19, 8, 7, 5 and 10%, and the other 21 together 40%.", "These are the 8 modes with the largest shares of the heat on this mesh of 1,331 wavevectors, each with its number of equivalent wavevectors, its frequency, speed and lifetime, and their joint share: branch 3 at q = (1/11, 0, 0), ×6, 22 cm⁻¹, 3.6 km/s, 0.58 ps, 2.8%; branch 2 at q = (2/11, 2/11, 1/11), ×24, 20 cm⁻¹, 2.5 km/s, 0.27 ps, 1.5%; branch 2 at q = (2/11, 1/11, 1/11), ×24, 17 cm⁻¹, 1.8 km/s, 0.43 ps, 1.4%; branch 6 at q = (2/11, 1/11, 1/11), ×24, 55 cm⁻¹, 3.2 km/s, 0.14 ps, 1.4%; branch 2 at q = (2/11, 1/11, 0), ×24, 20 cm⁻¹, 1.9 km/s, 0.39 ps, 1.4%; branch 6 at q = (2/11, 1/11, 0), ×24, 50 cm⁻¹, 3.1 km/s, 0.13 ps, 1.3%; branch 2 at q = (1/11, 1/11, 0), ×12, 15 cm⁻¹, 1.7 km/s, 0.68 ps, 1.3%; branch 6 at q = (1/11, 1/11, 1/11), ×8, 41 cm⁻¹, 3.6 km/s, 0.21 ps, 1.1%. The modes nearest Γ also stand for the longer waves that the mesh misses, so their shares, and those of the lowest frequencies, depend on the mesh. The four-phonon rates are sampled at random, so the lifetime and share of a mode that is scattered mostly that way can be far off.", "It would be 14% higher without four-phonon scattering, the same with one isotope of each element, and the same by relaxation times, which treat every collision as resisting the flow. Tunnelling between modes gives 93% of it, or 0.97 W/(m K), which is left out of the shares of the heat above. In grains of 100 nm, whose walls scatter every phonon, it is 1.05 W/(m K), or 100% as much. Of the heat in those grains, tunnelling aside, half is carried below 55 cm⁻¹ and nine tenths below 224, and the lowest three branches carry 38%. Tunnelling isn't calculated again for the mean values without four-phonon scattering, with one isotope of each element and in grains, but is held at 0.97 W/(m K).", "By the fitted force constants, the lowest optical mode at Γ is 32 cm⁻¹, with 89% of its kinetic energy on Ag and 11% on O; and the lowest mode of the waves that double the cell, at X, is 14 cm⁻¹, moving the atoms mostly across the wavevector, with 82% of its kinetic energy on Ag and 12% on O. Under 40 cm⁻¹ the fit can be off by tens of cm⁻¹, and can hide a weak instability.", "At 600 K its phonons are strongly damped. Heat then also shifts their frequencies, which is left out, and can change the value by a third or more.", "In its harmonic spectrum, by frozen waves, a mode at Γ or on the zone's boundary is too soft, beside the calculation's noise, to be sure of its frequency or that it's real."]}, "run_times": {"this_property": ["Drawing of randomly displaced supercells: 1 s on 4 vCPUs (AMD EPYC).", "r²SCAN single point, 54 runs: from 10 s (36 atoms, 16 k-points) to 21 s (45 atoms, 12 k-points) on 16 vCPUs (AMD EPYC), summing to 13 min.", "r²SCAN single point, 22 runs: from 16 s (27 atoms, 18 k-points) to 30 s (27 atoms, 24 k-points) on 4 vCPUs (AMD EPYC), summing to 8.0 min.", "r²SCAN DFPT permittivity and Born charges with their ground state (9 atoms, 128 k-points, further k-points of its own for the field's response): 15 s on 4 vCPUs (Intel Xeon 6975P-C).", "phono3py and FourPhonon, phonon Boltzmann transport with three-phonon scattering and randomly sampled four-phonon processes, after a fit of force constants to given forces (9 atoms, 1,331 three-phonon q-points): 73 s on 16 vCPUs (AMD EPYC).", "Together these used 4.2 vCPU-hours."]}}